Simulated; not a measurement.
{"material": "amorphous Ge₂₅As₂₀In₁₄Se₄₁", "family": "infrared chalcogenide glasses", "design": {"base": "Se", "second": "As", "second_percent": 20, "third": "Ge", "third_percent": 25, "fourth": "In", "fourth_percent": 14}, "nominal_atomic_percent": {"As": 20.0, "Ge": 25.0, "In": 14.0, "Se": 41.0}, "method": "One cell of this glass, which learned potentials quenched from the melt and DFT then relaxed. One cell's values scatter about the glass's. The melts were cooled under a load, which was chosen to bring six trial glasses near their measured densities. So fast a quench leaves more disorder than a real glass has, and the composition may really crystallise or unmix. VASP then calculated the cells in r²SCAN+rVV10 at one k-point, without spin. A cell counts as relaxed if no force is over 0.15 eV/Å. A learned potential proposes how the ions follow a strain or a field, and directions in which it slides are pinned. That can leave one cell's modulus a fifth too high. The moduli are Voigt's averages, an upper bound. Neighbours are counted within 0.4 Å of the sum of their covalent radii but not across four-membered rings, and their means are over the atoms. The mean bond length averages each kind of bond's median. The formation energy is from the elements' crystals and molecules, whose runs had their own cutoff and k-meshes, with no correction. The electrons' responses are plain r²SCAN's. The spectrum is of independent electrons on a finer mesh, with the empty bands raised by HSE06's shift. Tauc's line is fitted where α is 100,000 to 400,000 per cm. The index is at 1550 nm, from that spectrum alone. The index leaves out the defects' absorption, below the Tauc gap or under 0.25 eV in r²SCAN. A nearly gapless cell's index can be a fifth from the others'.", "check_against_measurements": {"summary": "Against measurements on chalcogenide films and glasses, this method's mean error, and its root-mean-square error in a change, were: density 3% low and 4% (32 cases, and 1 with no value); Young's modulus 14% low and 20% (32 cases); index 7% high and 11% (18 cases); dielectric constant κ 4% high and 24% (8 cases, and 2 with no value); Tauc gap 22% low and 29% (27 cases). Over amorphous materials of all sorts, they were 1% high and 2% for 50 bond lengths, and 1% high and 13% for 53 coordination numbers. Between like materials the Tauc gap did no better than predicting no change. There were too few cases to judge dielectric constant κ. No formation energy or thermal conductivity was compared.", "properties": {"density": {"bar": "met", "least_change_taken_as_resolved": "10%"}, "Young's modulus": {"bar": "missed, with an error in a change of 20%, against a bar of 13% and 44% for predicting no change", "least_change_taken_as_resolved": "22%"}, "refractive index": {"bar": "missed, with an error in a change of 11%, against a bar of 3.5% and 22% for predicting no change", "least_change_taken_as_resolved": "13%"}, "mean bond length": {"bar": "missed, with an error in a change of 2.7% among films, against a bar of 2% and 22% for predicting no change", "least_change_taken_as_resolved": "4%"}, "mean coordination number": {"bar": "missed, with an error in a change of 13% (15% among films), against a bar of 10% and 69% for predicting no change", "least_change_taken_as_resolved": "17%"}}, "failed": {"Tauc gap, between like materials": "an error in a change of 29%, against a bar of 9% and 24% for predicting no change"}}, "atoms_in_the_cell": {"As": 20, "Ge": 25, "In": 14, "Se": 41}, "density_g_per_cm3": 5.085, "youngs_modulus_gpa": 36.036, "mean_coordination": 3.24, "mean_bond_length_angstrom": 2.564, "formation_energy_ev_per_atom": -0.208, "static_dielectric_constant": 19.376, "refractive_index": 3.722, "tauc_gap_ev": 0.974, "bulk_modulus_gpa": 26.543, "shear_modulus_gpa": 14.146, "electronic_dielectric_constant": 11.419, "hse06_gap_between_levels_at_gamma_ev": 0.693, "failures": [], "structure_from_the_learned_potential": {"cubic_cell_side_angstrom": 13.803, "positions_angstrom": {"As": [[7.144, 13.668, 7.485], [6.014, 4.119, 5.176], [10.025, 2.387, 6.235], [4.346, 7.1, 3.2], [6.209, 7.236, 11.458], [8.485, 9.263, 3.882], [1.62, 4.437, 11.324], [6.326, 6.581, 0.047], [4.408, 9.074, 4.694], [6.87, 11.465, 10.634], [5.762, 10.213, 1.041], [6.4, 5.641, 3.253], [2.201, 4.924, 6.048], [3.854, 13.097, 1.302], [6.739, 10.334, 6.727], [8.604, 12.503, 9.202], [5.829, 8.047, 6.421], [5.462, 10.421, 8.857], [1.428, 6.693, 10.379], [4.613, 8.081, 0.917]], "Ge": [[0.377, 3.23, 9.518], [3.137, 11.868, 11.334], [6.383, 1.951, 8.634], [12.055, 7.559, 5.159], [7.758, 9.171, 11.139], [9.734, 0.975, 4.204], [8.271, 4.098, 6.262], [4.939, 12.644, 8.084], [4.542, 4.921, 7.238], [2.216, 13.4, 13.179], [12.927, 11.893, 9.219], [8.999, 12.213, 4.394], [0.125, 3.541, 6.798], [3.456, 1.724, 1.385], [11.752, 5.583, 3.565], [11.914, 3.487, 5.026], [6.222, 10.254, 3.447], [3.662, 7.284, 9.314], [11.981, 3.773, 10.656], [10.964, 9.654, 6.506], [4.583, 4.829, 13.424], [12.989, 11.225, 12.566], [7.462, 7.273, 4.779], [8.906, 10.344, 7.847], [13.075, 9.286, 0.261]], "In": [[1.444, 12.178, 7.513], [3.507, 1.312, 5.612], [1.215, 7.203, 7.0], [12.034, 0.735, 11.918], [13.274, 10.64, 3.719], [10.006, 3.087, 0.628], [1.813, 5.943, 3.587], [7.55, 13.688, 1.471], [0.393, 0.634, 3.93], [8.603, 2.227, 11.357], [12.676, 7.433, 10.025], [8.378, 9.722, 1.254], [10.229, 6.367, 13.037], [2.123, 7.571, 12.844]], "Se": [[12.777, 7.244, 12.875], [1.41, 12.202, 3.274], [2.548, 9.088, 8.058], [0.596, 8.343, 4.626], [0.86, 1.109, 6.464], [9.546, 8.985, 12.822], [11.952, 1.728, 3.157], [6.201, 1.52, 10.926], [4.034, 4.395, 11.087], [0.81, 10.773, 10.838], [3.227, 13.574, 9.513], [13.603, 5.297, 2.135], [12.573, 9.515, 8.398], [5.367, 3.123, 1.075], [7.472, 4.095, 8.521], [9.618, 0.692, 13.224], [12.327, 3.352, 13.047], [4.071, 2.58, 7.966], [10.602, 2.021, 9.754], [9.973, 5.591, 1.909], [5.881, 1.839, 4.564], [9.591, 12.072, 1.905], [6.486, 12.658, 3.813], [8.346, 4.425, 12.786], [0.329, 0.96, 10.285], [4.248, 8.623, 11.402], [1.569, 9.459, 0.735], [11.894, 11.692, 5.631], [2.036, 1.975, 13.323], [8.948, 8.395, 9.244], [12.561, 6.217, 7.164], [9.233, 6.261, 6.02], [2.49, 5.418, 0.527], [10.664, 5.781, 10.309], [3.794, 12.479, 5.983], [11.712, 9.267, 2.152], [13.605, 13.121, 0.05], [5.642, 13.463, 13.537], [11.179, 11.935, 11.216], [8.386, 2.219, 2.581], [2.278, 2.45, 3.383]]}}, "structure_relaxed_by_dft": {"cubic_cell_side_angstrom": 13.863, "positions_angstrom": {"As": [[7.122, 13.786, 7.645], [6.07, 4.143, 5.236], [10.054, 2.359, 6.231], [4.53, 7.032, 3.211], [6.271, 7.209, 11.499], [8.642, 9.278, 3.919], [1.592, 4.457, 11.416], [6.348, 6.563, 0.036], [4.559, 9.034, 4.694], [6.716, 11.426, 10.774], [5.924, 10.221, 1.031], [6.613, 5.671, 3.304], [2.192, 4.909, 6.032], [3.878, 13.161, 1.363], [6.717, 10.427, 6.841], [8.45, 12.59, 9.446], [5.972, 8.078, 6.468], [5.353, 10.497, 8.904], [1.389, 6.704, 10.448], [4.697, 8.116, 0.966]], "Ge": [[0.425, 3.178, 9.562], [3.105, 11.942, 11.43], [6.342, 2.029, 8.753], [12.17, 7.711, 4.837], [7.769, 9.19, 11.194], [9.73, 0.968, 4.224], [8.322, 4.084, 6.309], [4.909, 12.762, 8.188], [4.5, 5.034, 7.226], [2.193, 13.48, 13.299], [12.94, 12.076, 9.29], [9.074, 12.283, 4.436], [0.001, 3.666, 6.797], [3.491, 1.722, 1.432], [11.808, 5.55, 3.488], [11.917, 3.488, 4.914], [6.355, 10.285, 3.455], [3.544, 7.226, 9.22], [12.081, 3.798, 10.725], [10.836, 9.611, 6.561], [4.583, 4.819, 13.496], [13.004, 11.297, 12.636], [7.637, 7.3, 4.846], [8.922, 10.562, 7.955], [13.166, 9.323, 0.213]], "In": [[1.41, 12.359, 7.624], [3.505, 1.39, 5.733], [1.27, 7.313, 6.665], [12.072, 0.761, 12.069], [13.307, 10.656, 3.814], [9.946, 3.19, 0.61], [1.92, 5.748, 3.459], [7.592, 13.716, 1.499], [0.384, 0.607, 3.989], [8.659, 2.268, 11.332], [12.776, 7.399, 9.667], [8.542, 9.695, 1.281], [10.361, 6.422, 13.041], [2.097, 7.615, 12.888]], "Se": [[12.91, 7.283, 12.905], [1.426, 12.21, 3.399], [2.504, 9.116, 7.972], [0.773, 8.238, 4.215], [0.854, 1.188, 6.508], [9.609, 9.047, 12.815], [11.954, 1.607, 3.145], [6.207, 1.582, 11.048], [3.978, 4.33, 11.169], [0.782, 10.915, 10.881], [3.236, 13.702, 9.658], [13.672, 4.817, 2.24], [12.502, 9.703, 8.479], [5.386, 3.152, 1.156], [7.577, 4.081, 8.611], [9.615, 0.763, 13.301], [12.344, 3.403, 13.138], [4.041, 2.692, 8.089], [10.734, 1.998, 9.812], [10.014, 5.667, 1.812], [5.954, 1.827, 4.777], [9.664, 12.13, 1.938], [6.501, 12.693, 3.813], [8.405, 4.522, 12.701], [0.372, 0.94, 10.545], [4.256, 8.508, 11.333], [1.618, 9.61, 0.62], [11.807, 11.699, 5.643], [2.013, 2.009, 13.477], [8.883, 8.492, 9.239], [12.686, 6.38, 7.039], [9.363, 6.223, 6.094], [2.513, 5.494, 0.562], [10.767, 5.808, 10.32], [3.767, 12.603, 6.078], [11.797, 9.32, 2.111], [13.664, 13.147, 0.137], [5.661, 13.476, 13.624], [11.18, 12.067, 11.369], [8.377, 2.213, 2.603], [2.333, 2.423, 3.439]]}}, "run_times": ["melt and quench on a learned NEP in LAMMPS, and an anneal on PET-MAD-S 1.6, 6 runs (100 atoms): 1,017 to 1,588 s each on 4 vCPUs (AMD EPYC).", "r²SCAN+rVV10 relaxation in VASP, 6 runs (100 atoms): 600 to 1,342 s each on 16 vCPUs (AMD EPYC, Intel Xeon).", "r²SCAN response to a field in VASP, 4 runs (100 atoms): 1,745 to 3,956 s each on 16 vCPUs (AMD EPYC).", "r²SCAN+rVV10 force constants in VASP, 4 runs (100 atoms): 420 to 824 s each on 16 vCPUs (AMD EPYC).", "r²SCAN+rVV10 elastic constants in VASP, 6 runs (100 atoms): 510 to 1,672 s each on 16 vCPUs (AMD EPYC, Intel Xeon).", "HSE06 levels in VASP, 4 runs (100 atoms): 200 to 311 s each on 16 vCPUs (AMD EPYC, Intel Xeon).", "r²SCAN optical spectrum in VASP, 4 runs (100 atoms): 399 to 784 s each on 16 vCPUs (AMD EPYC)."]}